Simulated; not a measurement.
{"formula": "SiC", "space_group": "F-43m", "property": "the optical frequencies, with the atoms that move in each", "method": {"name": "lattice dynamics at Γ, starting from the crystal as relaxed in revTPSS", "program": "VASP 6.6.1", "run_in": "revTPSS", "as_run": ["VASP calculated the vibrations at Γ from displacements in revTPSS, for the relaxed crystal."], "in_general": "The harmonic frequencies at the zone centre of the primitive cell are calculated in the ground state's own method and magnetic order, for a metal or an insulator. They leave out the longitudinal shift, anharmonicity and the rest of the zone, so they can't show that a crystal is stable. Against 15 or more crystals' measurements, r²SCAN's and HSE06's highest frequency was typically 2 or 3% off, more if soft. Our DFT code gives the force constants, or VASP the forces on displaced atoms, from which our own scripts take them. The scripts impose the crystal's symmetry and the acoustic sum rule, and find the modes."}, "notes": ["VASP calculated the vibrations at Γ from displacements in revTPSS, for the relaxed crystal."], "structure": {"cell": {"a": 4.357}, "sites": [["Si", "4a", 0, 0, 0], ["C", "4c", 0.25, 0.25, 0.25]], "relaxed_in": "revTPSS", "starting_structure": "a measured one from the Crystallography Open Database"}, "values": {"lowest_optical_vibration_at_Γ_in_cm⁻¹": 785, "highest_vibration_at_Γ_without_the_longitudinal_shift_in_cm⁻¹": 785}, "notes_on_the_results": {"notes": ["Optical vibrations at Γ in cm⁻¹: 785 (×3). Its kinetic energy is 70% C and 30% Si. In a polar crystal these are the transverse frequencies.", "Each element's frequency in cm⁻¹, if one of its atoms moved in every primitive cell, all in step, with the other atoms held, as a root mean square over sites and directions: Si 429 and C 657. That leaves out the forces between an atom and its own copies, the nearest 3.1 Å away, so an atom that moved alone could be far faster. The root mean square of all the frequencies at Γ, with the three acoustic ones as zero, is 555 cm⁻¹."]}, "run_times": {"this_calculation": ["VASP, revTPSS forces in one displaced cell for Γ phonons, 2 runs (2 atoms, 432 k-points): 15 to 18 s each on 16 vCPUs (AMD EPYC)."]}}